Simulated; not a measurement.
{"formula": "Ge4Se3S", "space_group": "P-1", "property": "point defect", "of": {"defect": "F on Se's site", "site": ["Se", "2i", 0.2975, 0.8065, 0.8499]}, "method": {"name": "HSE06 supercell at one k-point, with the atoms relaxed from where r²SCAN+rVV10 left them after a search in PBEsol, and corrected for its size, with r²SCAN+rVV10's changes of energy in a larger supercell of 144 atoms", "program": "VASP 6.6.1, with our DFT code for the band gap and the permittivities, and pydefect 0.10.1 for the correction", "known_error": "Twenty donors' levels were 0.13 eV from measured ones on average, but the eight deeper than 0.1 eV were 0.3 off and the worst 1.2; those tests had no larger supercell and no relaxation in the hybrid."}, "notes": ["Only the nearest neighbours are listed, so longer bonds may be left out. An element's sites are numbered in the order in which the structure lists them.", "The remaining notes are on the crystal's structure and ground state.", "The gap in r²SCAN+rVV10 is typically 20 to 30% too narrow, by our tests."], "structure": {"cell": {"a": 5.877, "b": 5.877, "c": 11.481, "alpha": 101.78, "beta": 102.24, "gamma": 100.62}, "sites": [["Ge", "2i", 0.1279, 0.2457, 0.1247], ["Ge", "2i", 0.2415, 0.6162, 0.6207], ["Ge", "2i", 0.244, 0.8698, 0.3799], ["Ge", "2i", 0.3624, 0.255, 0.8678], ["Se", "2i", 0.2074, 0.6968, 0.1511], ["Se", "2i", 0.2975, 0.8065, 0.8499], ["Se", "2i", 0.3034, 0.2988, 0.3547], ["S", "2i", 0.1889, 0.2113, 0.6501]], "relaxed_in": "r²SCAN+rVV10", "starting_structure": "an ordered model of a disordered alloy, made by putting other elements into a structure from the Materials Project or the Crystallography Open Database and relaxing it with the learned potential PET-OMat"}, "values": {"host_band_gap_eV": 1.46, "stable_charges": [1, -1], "transition_levels": [{"charges": "+1/-1", "above_valence_band_eV": 1.12, "below_conduction_band_eV": 0.34}]}, "ground_state": {"method": "r²SCAN+rVV10", "program": "our DFT code", "energy_above_hull_meV_per_atom": 31, "magnetic_order": "none"}, "notes_on_the_results": {"notes": ["Charges from +1 to −1 were calculated, in a supercell of 64 atoms whose images lie 11.8 Å apart. There, at one mean-value k-point, away from Γ, VASP relaxed 34 defect structures with PBEsol, and then, with r²SCAN+rVV10, the best at each charge that the defect held. A relaxation stops, often at its first step in the second functional, once it is predicted to gain under 4 meV more in the first or 8 meV in the second, and that gain is counted. One that runs out of steps may have up to 50 meV left. The size correction (after Kumagai and Oba) uses a static permittivity of 17 to 22 by axis. Each of three sites of Se had its own search through the charges. The numbers here are for the site Se2, on which the defect costs least in r²SCAN+rVV10, to within 0.05 eV, at a charge of −1.", "VASP then relaxed the perfect cell and three of the defect's structures in HSE06, on the same lattice but without dispersion forces. The perfect cell's atoms moved by up to 0.02 Å, which gained 0.02 eV, and the defect's structures were given the same moves beforehand. The valence-band top is the perfect cell's highest level, moved by r²SCAN's step from its k-point to the true top. The gap of 1.46 eV is HSE06's by our DFT code on r²SCAN's structure, plus the 0.01 eV by which relaxing widened it at the cell's k-point.", "With r²SCAN+rVV10, VASP also relaxed the states that are stable or nearly so in a larger supercell, of 144 atoms whose images lie 15.6 Å apart, and corrected them likewise. That changed their energies by −0.06 eV at +1, +0.11 eV at 0 and +0.13 eV at −1. HSE06 wasn't run in that cell, and its energies at those charges are given the same changes.", "As the Fermi level rises through the gap, the defect's charge goes from +1 to −1. (+1/−1) lies 1.12 eV above the valence-band top and 0.34 eV below the conduction-band bottom. It takes more than one electron at once (negative U), and there the charge 0 lies 0.28 eV higher.", "Counting from the valence-band top, the study from r²SCAN+rVV10's energies, in HSE06's gap of 1.45 eV on r²SCAN's structure, has (+1/−1) at 1.02 eV.", "At a charge of +1, it has 2 Ge at 2.06 Å, where Se had 3 Ge at 2.55 Å, and lies 0.8 Å off the site, and one Ge atom has moved 0.7 Å away from the defect's site. At a charge of −1, it has 1 Ge at 1.85 Å, where Se had 3 Ge at 2.55 Å, and lies 0.7 Å off the site, and one Ge atom has moved 1.6 Å off its site.", "The defect's own relaxation in HSE06 gained 0.03 eV at +1, 0.04 eV at 0 and 0.03 eV at −1.", "The following capture's numbers are only for information, and aren't settled, since one of its two states isn't counted as stable. At a charge of −1 the defect can capture a hole from the valence-band top, which frees 0.84 eV. The atoms then move, by 3.7 amu^½ Å in mass-weighted distance, and give 0.21 eV to phonons, so the emission peaks at 0.64 eV. Of that relaxation, 0.05 eV is the correction for the cell's size, mostly for the ions' polarisation beyond it. The motion and its forces are only those within the cell. By the forces that set off that motion, the phonons' mean energy is 18 meV, and so the Huang–Rhys factor is 12. That makes the band 0.14 eV wide at half its height in the cold, and 0.25 eV at 300 K. The two states' parabolas cross 0.49 eV up, which is the classical barrier to capture without light. Any error in HSE06's gap passes into these energies. This capture is at the level (0/−1), 0.84 eV above the valence-band top and 0.62 eV below the conduction-band bottom. That isn't among the levels above, since the state at a charge of 0 misses being stable by 0.28 eV where it comes nearest. In that state, with one unpaired electron and 59% of the atoms' spin on two Ge, it has 1 Ge at 1.85 Å, where Se had 3 Ge at 2.55 Å, and lies 0.7 Å off the site, and one Ge atom has moved 1.6 Å off its site.", "The levels on the other sites are only for information, and are from r²SCAN+rVV10's energies in the first supercell, counted from HSE06's valence-band top. On Se1 it costs 0.05 eV more in mid-gap, and has (+1/0) at 1.08 eV. On Se3 it costs 0.04 eV less in mid-gap, and has (+1/0) at 1.25 eV."]}, "run_times": {"this_property": ["Our DFT code, r²SCAN single point (16 atoms, 32 k-points): 13 s on 4 vCPUs (AMD EPYC).", "Our DFT code, r²SCAN single point (16 atoms, 140 k-points): 18 s on 16 vCPUs (AMD EPYC).", "Our DFT code, r²SCAN single point with band energies, 3 runs (16 atoms): from 8 s (60 k-points, bands at 4 k-points) to 20 s (32 k-points, bands at 133 k-points) on 16 vCPUs (AMD EPYC), summing to 41 s.", "Our DFT code, r²SCAN single point with band energies (16 atoms, 32 k-points, bands at 15 k-points): 17 s on 4 vCPUs (AMD EPYC).", "Our DFT code, HSE06 single point with band energies (16 atoms, 60 k-points, bands at 9 k-points): 6.8 min on 32 vCPUs (AMD EPYC).", "Our DFT code, r²SCAN DFPT Γ-point phonons, permittivity and Born charges with their ground state (16 atoms, 84 k-points, 216-point k-mesh for the density and further k-points of its own for the field's response): 7.6 min on 16 vCPUs (AMD EPYC).", "pydefect, finite-size charge corrections, 36 runs: 2 to 3 s each on 4 vCPUs (AMD EPYC), summing to 95 s.", "Its runs, timed or not, include those on the perfect crystal, and the semilocal search for the defect's structures."]}}